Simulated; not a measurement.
{"formula": "LuBiO3", "space_group": "C2/c", "property": "second-order optical susceptibility", "method": {"name": "the symmetry of the structure as r²SCAN relaxed it, within 0.03 Å", "program": "dft", "known_error": "It is exact for that structure, but the relaxation can lose a weak distortion, and can't find one that the starting structure's symmetry forbids."}, "notes": ["The values leave out spin–orbit coupling.", "The remaining notes are on the crystal's structure and ground state.", "With spin–orbit coupling a gap in r²SCAN is usually too narrow, so it needn't be nearer the real one than the gap without."], "structure": {"cell": {"a": 10.25, "b": 6.096, "c": 10.459, "beta": 108.45}, "sites": [["Lu", "4c", 0.25, 0.25, 0], ["Lu", "4e", 0, 0.2497, 0.25], ["Bi", "8f", 0.1362, 0.1689, 0.6347], ["O", "8f", 0.0774, 0.1713, 0.0792], ["O", "8f", 0.1489, 0.0356, 0.8274], ["O", "8f", 0.1673, 0.4593, 0.368]], "relaxed_in": "r²SCAN", "starting_structure": "a calculated one from the Alexandria database"}, "values": {"powder_d_pm_per_V": 0.0, "largest_d_with_pump_and_harmonic_polarised_alike_pm_per_V": 0.0}, "ground_state": {"method": "r²SCAN", "program": "dft", "energy_above_hull_meV_per_atom": 31, "magnetic_order": "none"}, "notes_on_the_results": {"notes": ["It is zero, since the crystal has an inversion centre.", "The remaining notes are on the crystal's structure and ground state.", "The crystal's relaxation began in space group Cc with 20 atoms in the primitive cell, and ended within 0.03 Å of the higher symmetry of space group C2/c.", "Without spin–orbit coupling, a wide gap in r²SCAN of an oxide of Bi is typically within about 10% of the measured edge of absorption."]}}